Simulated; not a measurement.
{"formula": "Ti2AgAl", "space_group": "P4/mmm", "property": "optical response and colour of a metal", "method": {"name": "r²SCAN", "program": "dft", "known_error": "In our tests on 21 metals, its reflectance near 633 nm missed the measured one by 4 percentage points in the median, but by 19 to 28 in copper, TiN and AuAl₂, and in an earlier test by 38 in VN."}, "notes": ["The spectrum is that of independent particles, without local fields or spin–orbit coupling. The free electrons' damping isn't calculated, but taken as 0.1 eV. The transitions between bands are smeared by 0.1 eV, and their lifetimes, which would smooth peaks and dips, are left out.", "A reflectance is a flat surface's at normal incidence, and the colour is that of its mirror reflection in daylight. They and ε are means over polarisations. The film is free-standing and has that mean ε, and the sunlight is AM1.5G. The sphere is far smaller than the wavelength, and a value for a range is a mean over photon energy.", "r²SCAN puts the filled d bands of Ag too high, so any transitions from them begin too low, in a true metal by some tenths of an eV. These are the figures of the magnetic order that is given, and can change much with that order. The plasma energy and colour can be far off if the moments are false.", "The lowest plasmon is taken as the first energy at which ε₁ rises through zero with an ε₂ under 2, or under 5 if that zero is sharp. The strongest peak of energy loss can lie far higher. Over 8 eV ε₁ often grazes zero, so the plasmon can be many eV wide, and another zero could have counted. Its energy hasn't been tested against measurement.", "The remaining notes are on the crystal's structure and ground state.", "r²SCAN can give a metal moments that are too large, or that the real one lacks, and can choose the wrong order."], "caution": "The crystal's structure or ground state is in some doubt; see the notes after the results.", "values": {"unscreened_plasma_energy_of_free_electrons_eV": 3.85, "least_unscreened_plasma_energy_over_polarisations_eV": 2.12, "polarisation_of_plasmon_and_onset": "across c", "lowest_plasmon_eV": 13.7, "interband_onset_eV": null, "reflectance_percent": {"450 nm": 55, "550 nm": 52, "633 nm": 53, "650 nm": 53}, "permittivity_at_633_nm": {"ε1": 0.78, "ε2": 19}, "interband_ε2": {"0.5 eV": 50, "0.75 eV": 35, "1 eV": 31, "1.25 eV": 30, "1.5 eV": 22, "2 eV": 19, "3 eV": 12, "5 eV": 6.2}, "colour_CIELAB": {"L*": 78, "a*": 1, "b*": -2, "C*": 2}, "sunlight_absorbed_by_an_opaque_piece_percent": 42, "daylight_through_a_10_nm_film_percent": 23, "width_of_hyperbolic_range_eV": 0.0, "absorption_of_a_small_sphere_in_water_um2_per_um3": {"400 to 700 nm": 16, "700 to 1350 nm": 5.6}, "mean_interband_ε2_from_800_to_2500_nm": 32}, "structure": {"cell": {"a": 2.854, "c": 8.147}, "sites": [["Ti", "2g", 0, 0, 0.258], ["Ag", "1c", 0.5, 0.5, 0], ["Al", "1d", 0.5, 0.5, 0.5]], "relaxed_in": "r²SCAN", "starting_structure": "a calculated one from the Alexandria database"}, "ground_state": {"method": "r²SCAN", "program": "dft", "energy_above_hull_meV_per_atom": 51, "magnetic_order": "antiferromagnetic", "kind_of_order_is_decided_in_this_method": false}, "notes_on_the_results": {"notes": ["The free electrons' plasma energy is 3.85 eV (4.5 across c and 2.1 along c). The plasmon is given for light polarised across c, where the crystal conducts best. That polarisation's ε₁ first rises through zero at 1.04 eV, but with an ε₂ of 25 that is too damped to count as a plasmon. The lowest zero that is sharp, or has little loss, is the plasmon at 13.70 eV.", "Up to 8 eV, the mean ε₂ of the transitions between bands has a local peak of 12 at 5.7 eV. For light polarised across c, the ε₂ of the transitions between bands is already over 1 at 0.3 eV, the lowest energy that is looked at, so no onset is given. A clear window, in which it stays under 1 just above the plasmon, is looked for only where the plasmon lies under 5 eV.", "At 633 nm, by axis, ε is 2.6 + 21i across c and −2.9 + 17i along c. Depending on the polarisation, it reflects 52% across c and 54% along c, a contrast of 2 points.", "Between 0.5 and 5 eV, a small sphere of it in water absorbs with its most prominent peak at 4.48 eV, where its cross-section for each volume is 61 μm² per μm³ and ε is −0.65 + 6.4i for the polarisation that absorbs most. The sphere's plasmon needs ε₁ near −3.5 and a small ε₂.", "From 5.71 eV to 6.75 eV, ε₁ is negative for one polarisation and positive for another, and that is the widest of several such stretches. But to count as hyperbolic it has to be larger in size than ε₂ in both, and no such range is 0.05 eV wide. Within that stretch it comes nearest at 6.60 eV, where ε is −3.9 + 7.9i across c and 1.9 + 8.5i along c.", "The remaining notes are on the crystal's structure and ground state.", "The magnetic order is undecided, since the lowest states are too close to rank with confidence."]}, "run_times": {"this_property": ["r²SCAN single point with independent-particle optics (8 atoms, 1,568 k-points, 108 bands, k·p interpolation between the k-points, spin-polarised): 1.7 min on 16 vCPUs (AMD EPYC)."]}}